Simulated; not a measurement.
{"formula": "MgNi2IrB", "space_group": "P4/mmm", "property": "Mössbauer parameters", "of": {"nucleus": "193Ir"}, "method": {"name": "r²SCAN", "program": "dft", "known_error": "These runs use's own PAW data, which differ from the ground state's."}, "notes": ["Spin–orbit coupling is left out, which can move the gradients at and beside Ir. In our tests it moved some heavy elements' by next to nothing, and Bi's in Bi₂Se₃ by over half."], "values": {"sites": {"Ir": {"isomer_shift_mm_per_s": -0.07, "quadrupole_splitting_mm_per_s": -4.15, "Vzz_1e21_V_per_m2": -26.9, "asymmetry": 0, "Vzz_axis": "along c (towards a neighbouring B)"}}}, "structure": {"cell": {"a": 3.866, "c": 4.025}, "sites": [["Mg", "1a", 0, 0, 0], ["Ni", "2e", 0, 0.5, 0.5], ["Ir", "1c", 0.5, 0.5, 0], ["B", "1d", 0.5, 0.5, 0.5]], "relaxed_in": "r²SCAN", "starting_structure": "a calculated one from the Alexandria database"}, "ground_state": {"method": "r²SCAN", "program": "dft", "energy_above_hull_meV_per_atom": 56, "magnetic_order": "none"}, "notes_on_the_results": {"notes": ["The parameters are for atoms at rest. Velocities are for the γ ray of 73 keV. The splitting has the sign of eQVzz, for the ground level's tabulated quadrupole moment Q of +751 mb (Stone, IAEA, INDC(NDS)-0833, 2021).", "By Löwdin's projections in the DFT code, Ir's d orbitals hold 8.23 electrons, and dxy + dx²−y² − (dxz + dyz)/2 − dz² is +0.49, with z along the axis of Vzz. These counts move charge from anions to cations, so they compare only between sites with like neighbours, and to about 0.03 electron. A positive imbalance makes Vzz more positive, but uneven p orbitals, which aren't counted, often outweigh it.", "The isomer shift is against Ir metal, from the density at the nucleus by a straight line that is fitted to the measured shifts of 7 sites. So few sites make the known error itself unsure, and five of them are complex ions, which we calculated in salts of our own choice."]}, "run_times": {"this_property": ["r²SCAN single point with electric field gradients (5 atoms, 6,300 k-points): 63 s on 4 vCPUs (Intel Xeon).", "r²SCAN single point with electric field gradients on a coarser k-mesh as a check (5 atoms, 3,136 k-points): 12 s on 4 vCPUs (Intel Xeon).", "r²SCAN single point (5 atoms, 1,452 k-points): 13 s on 4 vCPUs (AMD EPYC).", "Together these used 5.9 vCPU-minutes."]}}